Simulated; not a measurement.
{"formula": "ScMn3Ge2", "space_group": "P6_3/mmc", "property": "magnetic moments under pressure", "method": {"name": "r²SCAN, from cells of slightly less and more volume with the shape and atoms relaxed, at 0 K", "program": "dft", "known_error": "In our tests of r²SCAN on three strongly magnetic metals, the net moment's fall with pressure was within 12% of the measured one in two of them, but three times too small in YFe₂, and in 29 crystals whose d ln m/d ln V was 1 or more, another meta-GGA found no magnetic order in half, and typically differed by a factor of two in the rest."}, "notes": ["r²SCAN can give V, Cr or Mn moments that are too large, or that the real metal lacks, and may then make it far too soft. In one test, on ten metals in which a third or more of the atoms were of those elements and had at least 1 μB, three bulk moduli were 24 to 43% below the measured ones, and the rest within 18%.", "The remaining notes are on the crystal's structure and ground state.", "r²SCAN can give a metal moments that are too large, or that the real one lacks, and can choose the wrong order.", "r²SCAN's large moments on Mn made several metals' volumes over 5% too large in our tests."], "structure": {"cell": {"a": 4.186, "c": 12.952}, "sites": [["Sc", "2b", 0, 0, 0.25], ["Mn", "2a", 0, 0, 0], ["Mn", "4f", "1/3", "2/3", 0.0818], ["Ge", "4f", "1/3", "2/3", 0.6271]], "relaxed_in": "r²SCAN", "starting_structure": "a guess, made by putting other elements into a known structure and scaling its cell"}, "values": {"log_moment_slope_with_log_volume": 0.66, "hydrostatic_bulk_modulus_GPa": 84.1}, "ground_state": {"method": "r²SCAN", "program": "dft", "energy_above_hull_meV_per_atom": 66, "magnetic_order": "ferrimagnetic"}, "notes_on_the_results": {"notes": ["With 2% less and more volume (steps of 0.02 in ln V), and the shape and atoms relaxed, in the same magnetic order, the pressure changes by +1.74 and −1.62 GPa, which is a bulk modulus of 84.1 GPa. Each 1% of volume changes a by 0.26% and c by 0.47%.", "The integral of the spin density's size, which is 1.98 μB per atom, changes by −1.35% when squeezed and by +1.29% when stretched, so d ln m/d ln V is 0.66. The net moment changes by −0.075 and +0.062 μB per formula unit."]}, "run_times": {"this_property": ["r²SCAN relaxation in a fixed cell, 5 runs (12 atoms, 576 k-points, spin-polarised): from 22 s to 58 s (both of those: 4 steps) on 16 vCPUs, summing to 3.2 min."]}}